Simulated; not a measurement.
{"material": "amorphous SiO₂/largely crystalline HfO₂ with an oxide layer of 50% Ce and 50% Sn", "family": "dipole layers between amorphous silica and largely crystalline hafnia", "design": {"dopant": "Sn", "codopant": "Ce", "share": 50}, "added_cations_1e14_per_cm2": {"Ce": 3.63, "Sn": 3.63}, "method": "Learned potentials made this structure. NEP89 quenched the two films, and PET-MAD relaxed them, and then, with every mass set to 25 u, melted the middle of the stack at 5000 K, held it at 3200 K for 4.5 ps, cooled it to 1400 K in 9 ps and then to 100 K, and relaxed it. r²SCAN at 500 eV (PAW, Γ point, dipole correction) then relaxed it for up to 12 steps, towards 0.12 eV/Å. Atoms tagged 0 stayed where the potentials put them, and those tagged 2 moved as one body. The undoped stacks' and crystalline oxides' values were calculated beforehand in the DFT code, with the same PAW files. A threshold shift is the vacuum step of a blank, which is the same stack with a layer of HfO₂, less this stack's.", "check_against_measurements": "This method missed its check: for six elements, differences between mean shifts were 0.32 V off, where 0.25 was allowed and predicting no change gives 0.44. That supports a large change's direction, and not its size. The other quantities are unchecked. No measured shift was compared for Ce. No measured shift was compared for Sn.", "limits": "There is no silicon channel, gate metal or fixed charge, and the layer was put at the interface by hand. The potentials have no explicit long-range electrostatics. PET-MAD's energies favour large dipoles more than r²SCAN's do, so it probably exaggerates differences between layers. The slab's free faces can set its gap. The melt's height is fixed by an assumed volume for each oxide, which the added thickness mostly repeats.", "note": "This is one small glass. Its step scatters from glass to glass by 0.6 to 1.2 V, depending on the layer, so only the mean of many is a prediction. A state's shares are as the DFT code divides it among the atoms, and another division would give other shares.", "zero_of_the_shifts": "The blank only adds HfO₂ to HfO₂, which should shift nothing, yet its vacuum step lies 0.26 ± 0.05 V from that of the stack with no layer, for an unknown cause. So the zero of these shifts is unsure by about that much, and those from the blank were mostly more negative than the measured ones.", "threshold_shift_of_all_cells_V": {"mean": -0.331, "standard_error": 0.055, "cells": 119, "mean_from_the_stack_with_no_layer": -0.073}, "r2SCAN": {"vacuum_step_hafnia_less_silica_eV": -1.149, "slab_gap_eV": 1.295, "highest_filled_state_shares": {"Si": 0.0, "O": 0.95, "Hf": 0.05, "Ce": 0.0, "Sn": 0.0}, "lowest_empty_state_shares": {"Si": 0.0, "O": 0.04, "Hf": 0.0, "Ce": 0.96, "Sn": 0.0}, "threshold_shift_V": -0.943, "largest_force_left_eV_per_angstrom": 0.36, "dopants": {"Ce": {"effective_coordination_number": 5.11, "oxygen_bond_angstrom": 2.235, "share_of_its_oxygens_on_Si": 0.53, "share_of_its_oxygens_on_Hf": 0.47}, "Sn": {"effective_coordination_number": 5.0, "oxygen_bond_angstrom": 2.035, "share_of_its_oxygens_on_Si": 0.26, "share_of_its_oxygens_on_Hf": 0.79}}, "Si_O_Si_bridges": 40, "oxygens_on_one_Si": 16, "O_O_bonds": 0}, "structure_from_the_learned_potentials": {"cell_angstrom": [10.5, 10.5, 29.0], "elements": "Si O Si Si Si O O O O Si O O Si O O O O O Si O O Si O O Si Si O Si O Si O O O O Si O O Si O Si O O O Si Si O Si Si Si O Si O O O Si O O O O O O O O Si O O O O O Si O O O Hf Hf Hf Hf Hf Hf O Hf O Hf O O O O O Hf Hf O O O O Hf O O O Hf O O O O O Hf O O O O Hf Hf Hf Hf O O O O O O O O Hf O Hf O O O Hf O O O O Hf O O O O Hf O Hf O O Hf O Ce Sn Ce Sn O Sn O O Ce Sn O O O O O O Ce O O O O O O O", "tags": "111101100011101111100011001001100010010001111001001111000110010000110111121221211111212122211222211112121211212212112211112112211122112222221222111111111111111111111111", "positions_angstrom": [[0.049, 7.744, 11.348], [0.126, 8.826, 12.546], [3.863, 9.587, 11.774], [2.067, 6.986, 9.266], [8.864, 7.868, 6.181], [0.117, 0.757, 11.364], [0.871, 4.218, 11.884], [5.533, 2.681, 6.518], [7.373, 4.471, 5.878], [2.384, 2.802, 8.734], [2.97, 0.276, 12.375], [9.43, 4.254, 10.11], [5.497, 5.038, 11.547], [10.433, 10.126, 8.409], [3.78, 9.75, 10.112], [8.785, 1.307, 9.601], [9.506, 7.997, 10.07], [3.416, 1.798, 9.523], [8.127, 7.637, 9.293], [9.747, 3.645, 5.23], [7.304, 3.575, 8.323], [9.928, 2.061, 5.61], [4.714, 3.895, 12.471], [4.992, 6.482, 12.02], [4.35, 5.27, 8.638], [6.373, 3.944, 7.029], [1.237, 5.581, 9.479], [0.784, 9.171, 7.397], [3.167, 4.187, 8.519], [5.263, 3.402, 13.973], [8.251, 2.06, 15.948], [6.188, 0.344, 5.5], [8.029, 0.079, 7.345], [1.421, 7.861, 8.083], [0.574, 4.346, 10.308], [2.064, 2.247, 7.271], [4.922, 0.519, 7.852], [6.611, 9.891, 10.901], [10.311, 8.581, 6.26], [8.949, 4.845, 6.011], [3.718, 6.763, 8.718], [4.142, 2.333, 14.415], [7.066, 4.915, 11.795], [8.451, 4.655, 8.864], [4.462, 0.569, 9.396], [1.906, 10.106, 6.714], [2.13, 1.106, 6.137], [9.072, 1.1, 11.203], [5.07, 1.144, 6.352], [5.334, 5.141, 7.37], [8.428, 0.856, 17.061], [5.498, 9.511, 12.032], [5.916, 0.661, 10.135], [7.764, 6.044, 9.363], [7.746, 10.481, 5.739], [3.649, 1.097, 5.554], [9.071, 6.394, 5.506], [5.128, 4.859, 9.994], [8.643, 2.291, 12.247], [9.815, 1.931, 7.239], [0.899, 1.515, 5.139], [1.185, 2.123, 13.847], [9.45, 4.824, 7.568], [9.256, 0.728, 8.178], [8.181, 7.773, 7.666], [7.981, 8.925, 5.3], [2.263, 4.267, 15.817], [7.951, 10.433, 11.632], [8.751, 1.072, 5.022], [4.093, 7.043, 13.243], [6.98, 8.621, 9.926], [1.067, 2.988, 9.587], [5.173, 9.305, 19.617], [7.132, 9.161, 23.549], [5.712, 7.776, 18.368], [8.882, 6.577, 22.45], [5.38, 1.325, 22.447], [3.888, 5.436, 19.764], [5.38, 6.575, 22.451], [8.811, 6.296, 20.431], [7.478, 4.805, 19.864], [2.259, 9.494, 18.52], [10.336, 2.045, 19.63], [1.977, 5.981, 20.358], [1.879, 10.456, 23.918], [8.743, 1.004, 20.364], [0.135, 5.168, 21.97], [5.467, 4.063, 20.123], [0.131, 9.164, 23.549], [1.88, 6.575, 22.454], [0.128, 10.418, 21.965], [1.774, 1.305, 20.238], [3.603, 3.941, 18.367], [3.629, 10.413, 21.963], [0.131, 3.912, 23.551], [7.132, 2.438, 22.159], [1.878, 2.762, 23.975], [5.605, 6.566, 20.196], [6.515, 8.658, 15.257], [8.723, 4.835, 14.74], [3.837, 6.889, 18.333], [8.882, 8.013, 23.976], [1.003, 9.669, 14.782], [5.38, 10.454, 23.92], [7.044, 10.345, 19.852], [0.132, 7.694, 22.159], [5.322, 9.285, 16.861], [0.745, 3.731, 18.743], [8.879, 10.454, 23.924], [3.421, 0.002, 19.667], [8.882, 1.326, 22.449], [3.631, 9.162, 23.548], [4.752, 0.753, 16.126], [1.881, 8.015, 23.978], [5.464, 1.243, 20.295], [8.394, 9.966, 16.197], [7.133, 10.412, 21.964], [3.63, 7.688, 22.162], [0.169, 7.075, 18.722], [3.016, 10.5, 15.876], [4.045, 1.109, 18.128], [5.354, 2.641, 18.698], [0.13, 2.446, 22.156], [1.085, 0.269, 13.034], [5.024, 7.518, 14.504], [7.132, 7.688, 22.16], [8.878, 5.204, 23.921], [1.808, 9.066, 16.604], [7.674, 8.574, 19.058], [3.098, 5.871, 13.773], [5.381, 2.762, 23.974], [3.627, 5.161, 21.968], [0.094, 5.415, 19.782], [7.225, 3.373, 18.402], [7.128, 5.162, 21.966], [3.63, 2.439, 22.16], [5.379, 5.203, 23.923], [3.629, 3.91, 23.551], [8.882, 2.763, 23.977], [1.878, 1.327, 22.446], [5.385, 4.72, 14.923], [5.381, 8.013, 23.974], [7.131, 3.91, 23.549], [1.881, 5.205, 23.93], [8.906, 4.672, 12.752], [2.064, 2.854, 17.348], [3.838, 5.83, 16.247], [9.648, 8.955, 14.633], [2.621, 7.438, 16.029], [8.981, 7.496, 17.825], [3.314, 8.289, 12.569], [9.97, 6.397, 12.032], [7.242, 4.312, 16.409], [7.837, 1.315, 14.061], [7.116, 0.783, 18.066], [5.755, 5.6, 17.409], [9.185, 3.701, 20.175], [8.457, 5.521, 18.055], [1.572, 7.722, 10.646], [7.227, 7.518, 16.76], [2.286, 3.751, 13.642], [10.28, 8.137, 16.385], [8.013, 8.096, 14.071], [9.477, 0.324, 13.856], [5.51, 2.612, 16.653], [6.797, 2.963, 13.884], [9.795, 1.163, 17.909], [6.239, 0.179, 14.694]]}, "structure_after_r2SCAN": {"cell_angstrom": [10.5, 10.5, 29.0], "elements": "Si O Si Si Si O O O O Si O O Si O O O O O Si O O Si O O Si Si O Si O Si O O O O Si O O Si O Si O O O Si Si O Si Si Si O Si O O O Si O O O O O O O O Si O O O O O Si O O O Hf Hf Hf Hf Hf Hf O Hf O Hf O O O O O Hf Hf O O O O Hf O O O Hf O O O O O Hf O O O O Hf Hf Hf Hf O O O O O O O O Hf O Hf O O O Hf O O O O Hf O O O O Hf O Hf O O Hf O Ce Sn Ce Sn O Sn O O Ce Sn O O O O O O Ce O O O O O O O", "tags": "111101100011101111100011001001100010010001111001001111000110010000110111121221211111212122211222211112121211212212112211112112211122112222221222111111111111111111111111", "positions_angstrom": [[0.108, 7.736, 11.301], [0.234, 8.799, 12.517], [3.93, 9.552, 11.732], [2.088, 6.984, 9.241], [8.864, 7.868, 6.181], [0.162, 0.7, 11.229], [0.938, 4.225, 11.85], [5.533, 2.681, 6.518], [7.373, 4.471, 5.878], [2.384, 2.802, 8.734], [3.084, 0.282, 12.324], [9.443, 4.261, 10.105], [5.52, 4.993, 11.502], [10.433, 10.126, 8.409], [3.812, 9.715, 10.079], [8.761, 1.33, 9.58], [9.549, 7.998, 10.051], [3.407, 1.79, 9.536], [8.162, 7.638, 9.282], [9.747, 3.645, 5.23], [7.304, 3.575, 8.323], [9.928, 2.061, 5.61], [4.774, 3.792, 12.393], [4.883, 6.392, 11.945], [4.35, 5.27, 8.638], [6.373, 3.944, 7.029], [1.237, 5.591, 9.449], [0.784, 9.171, 7.397], [3.167, 4.187, 8.519], [5.361, 3.282, 13.87], [8.521, 2.039, 15.839], [6.188, 0.344, 5.5], [8.029, 0.079, 7.345], [1.421, 7.861, 8.083], [0.591, 4.358, 10.278], [2.064, 2.247, 7.271], [4.922, 0.519, 7.852], [6.647, 9.9, 10.873], [10.311, 8.581, 6.26], [8.949, 4.845, 6.011], [3.718, 6.763, 8.718], [4.334, 2.103, 14.257], [7.075, 4.942, 11.823], [8.451, 4.656, 8.856], [4.465, 0.568, 9.39], [1.906, 10.106, 6.714], [2.13, 1.106, 6.137], [9.118, 1.087, 11.149], [5.07, 1.144, 6.352], [5.334, 5.141, 7.37], [8.712, 0.791, 16.906], [5.556, 9.436, 11.991], [5.908, 0.674, 10.158], [7.786, 6.048, 9.38], [7.746, 10.481, 5.739], [3.649, 1.097, 5.554], [9.071, 6.394, 5.506], [5.166, 4.813, 9.955], [8.76, 2.295, 12.202], [9.815, 1.931, 7.239], [0.899, 1.515, 5.139], [1.258, 2.133, 13.685], [9.45, 4.824, 7.568], [9.256, 0.728, 8.178], [8.181, 7.773, 7.666], [7.981, 8.925, 5.3], [2.55, 3.916, 15.785], [7.978, 10.459, 11.621], [8.751, 1.072, 5.022], [4.124, 7.019, 13.226], [7.035, 8.648, 9.898], [1.057, 2.987, 9.572], [5.549, 9.113, 19.389], [7.576, 8.899, 23.394], [6.054, 7.529, 18.24], [9.326, 6.315, 22.295], [5.824, 1.063, 22.293], [4.316, 5.192, 19.633], [5.824, 6.312, 22.296], [9.334, 6.001, 20.236], [7.878, 4.604, 19.702], [2.511, 9.374, 18.464], [10.754, 1.688, 19.467], [2.396, 5.675, 20.169], [2.323, 10.194, 23.764], [9.166, 0.734, 20.195], [0.579, 4.906, 21.816], [5.89, 3.804, 19.986], [0.575, 8.902, 23.395], [2.324, 6.313, 22.3], [0.572, 10.155, 21.811], [2.182, 1.056, 20.126], [4.066, 3.775, 18.185], [4.073, 10.15, 21.809], [0.575, 3.649, 23.397], [7.576, 2.176, 22.005], [2.322, 2.5, 23.82], [6.103, 6.297, 19.946], [6.687, 8.629, 15.109], [8.827, 4.893, 14.713], [4.118, 6.753, 18.319], [9.326, 7.75, 23.822], [1.222, 9.739, 14.689], [5.824, 10.192, 23.765], [7.464, 10.109, 19.732], [0.576, 7.432, 22.005], [5.378, 9.341, 16.574], [1.291, 3.207, 18.46], [9.323, 10.192, 23.769], [3.799, -0.219, 19.573], [9.326, 1.064, 22.294], [4.075, 8.899, 23.393], [4.872, 0.718, 15.853], [2.325, 7.753, 23.823], [5.874, 0.979, 20.16], [8.517, 9.984, 15.947], [7.577, 10.149, 21.809], [4.074, 7.425, 22.007], [0.48, 6.431, 18.235], [2.742, 11.318, 16.165], [4.194, 1.133, 18.119], [5.841, 2.352, 18.622], [0.574, 2.183, 22.002], [1.17, 0.277, 12.884], [5.189, 7.416, 14.403], [7.576, 7.426, 22.006], [9.322, 4.941, 23.766], [1.873, 9.249, 16.591], [8.109, 8.37, 18.975], [3.081, 5.907, 13.831], [5.825, 2.5, 23.819], [4.071, 4.898, 21.813], [0.566, 5.051, 19.607], [7.558, 3.273, 18.157], [7.572, 4.9, 21.811], [4.074, 2.176, 22.006], [5.823, 4.941, 23.769], [4.073, 3.648, 23.396], [9.326, 2.5, 23.822], [2.322, 1.065, 22.291], [5.298, 4.544, 14.866], [5.825, 7.751, 23.82], [7.575, 3.647, 23.394], [2.325, 4.942, 23.776], [8.981, 4.666, 12.675], [2.736, 2.554, 17.247], [3.868, 5.886, 16.187], [9.843, 8.977, 14.548], [2.914, 7.781, 15.994], [9.283, 7.283, 17.709], [3.365, 8.298, 12.594], [10.046, 6.379, 11.971], [7.356, 4.28, 16.183], [7.998, 1.296, 13.986], [7.48, 0.698, 18.009], [5.868, 5.7, 17.045], [9.677, 3.437, 19.824], [8.359, 5.526, 17.91], [1.634, 7.714, 10.633], [7.478, 7.6, 16.636], [2.41, 3.713, 13.544], [10.49, 8.304, 16.429], [8.233, 8.066, 13.976], [9.638, 0.315, 13.725], [5.753, 2.302, 16.514], [6.936, 2.964, 13.864], [10.167, 0.878, 17.679], [6.386, 0.148, 14.467]]}, "run_times": ["melt and quench of 2 cells with the learned potential PET-MAD, 64 runs (168 atoms): 2,200 to 5,643 s each on 4 vCPUs (AMD EPYC, Intel Xeon).", "r²SCAN relaxation, 127 runs (168 atoms): 482 to 7,716 s each on 16 vCPUs (AMD EPYC, Intel Xeon).", "HSE06 single point, 4 runs (168 atoms): 494 to 1,278 s each on 16 vCPUs (AMD EPYC, Intel Xeon)."]}